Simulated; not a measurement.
{"formula": "Rb2TlScBr6", "space_group": "R-3", "property": "effective masses", "method": {"name": "r²SCAN+rVV10 without spin–orbit coupling or phonons, as the bare bands' conductivity masses, averaged over each edge's carriers at 300 K", "program": "The DFT code and BoltzTraP2 26.3.1", "known_error": "Without spin–orbit coupling, masses in compounds of Tl, Pb, Bi, Po or At can be far off, and in our tests on two lead chalcogenides were about four times the measured ones or more."}, "notes": ["A carrier's mass is the harmonic mean over directions.", "The distance to the next band is the least at one k-point, among the states within 0.1 eV of the edge.", "Spin–orbit coupling on its heavy atoms can change the masses markedly.", "Coordinates of k are in the reciprocal axes of the conventional cell.", "The remaining notes are on the crystal's structure and ground state.", "The gap of a halide in r²SCAN+rVV10 is typically 25 to 35% too narrow, by our tests.", "With spin–orbit coupling a gap in r²SCAN+rVV10 is usually too narrow, so it needn't be nearer the real one than the gap without."], "values": {"electron_mass_mₑ": 2.3, "electron_masses_by_direction_mₑ": {"in the ab plane": 2.0, "along c": 3.4}, "electron_density_of_states_mass_mₑ": 3.3, "effective_density_of_conduction_states_at_300_K_per_cm3": 1.5e+20, "conduction_bottom_at": "zone-boundary point k = (0, 0, 1.5)", "distance_to_the_next_conduction_band_eV": 0.07, "hole_mass_mₑ": 2.6, "hole_masses_by_direction_mₑ": {"in the ab plane": 2.8, "along c": 2.3}, "hole_density_of_states_mass_mₑ": 7.1, "effective_density_of_valence_states_at_300_K_per_cm3": 4.7e+20, "valence_top_at": "zone-boundary point k = (0.5, 0, 0.5)", "distance_to_the_next_valence_band_eV": 0.48}, "structure": {"cell": {"a": 8.267, "c": 18.096}, "sites": [["Rb", "6c", 0, 0, 0.2545], ["Tl", "3a", 0, 0, 0], ["Sc", "3b", 0, 0, 0.5], ["Br", "18f", 0.0474, 0.4353, 0.2503]], "relaxed_in": "r²SCAN+rVV10", "starting_structure": "a calculated one from the Open Quantum Materials Database"}, "ground_state": {"method": "r²SCAN+rVV10", "program": "dft", "energy_above_hull_meV_per_atom": 34, "magnetic_order": "none"}, "notes_on_the_results": {"notes": ["The remaining notes are on the crystal's structure and ground state.", "Another structure of this formula, one from Alexandria in space group P2_1/c, lies 13 meV per atom below the crystal."]}, "run_times": {"this_property": ["r²SCAN+rVV10 single point with band energies, 2 runs (10 atoms, 3×3×3 k-mesh): 7 s (bands at 30 k-points) and 11 s (bands at 1 k-point) on 4 vCPUs.", "r²SCAN+rVV10 single point with band energies, 4 runs (10 atoms, 3×3×3 k-mesh): from 9 s to 17 s (both of those: bands at 320 k-points) on 16 vCPUs, summing to 52 s.", "BoltzTraP2, band interpolation and Boltzmann transport (10 atoms, 4 bands, 490 irreducible k-points): 4 s on 4 vCPUs (Intel Xeon).", "Together these used 15 vCPU-minutes."]}}